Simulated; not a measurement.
{"formula": "NbVO5", "space_group": "Pnma", "property": "point defect", "of": {"defect": "Nb vacancy"}, "method": {"name": "r²SCAN supercell at one k-point, searched from several starting structures in PBEsol, corrected for its size, and set against HSE06's band edges", "program": "VASP 6.6.1, with our DFT code for the band edges and the permittivity, and pydefect 0.10.1 for the correction", "known_error": "This sort of defect wasn't checked systematically, but donors' levels deeper than 0.1 eV were 0.4 eV from measured ones on average, and anion vacancies' 0.6 eV; formation energies were 0.5 eV off for Schottky and Frenkel pairs, nearly all in halides, and a like calculation of neutral oxygen vacancies was 0.8 eV off."}, "notes": ["Charges from +3 to −5 were calculated, in a supercell of 112 atoms whose images lie 13.1 Å apart. There, at one mean-value k-point, away from Γ, VASP relaxed 78 defect structures with PBEsol, and then, with r²SCAN, the best at each charge that the defect held. A relaxation stops, often at its first step in the second functional, once it is predicted to gain under 4 meV more in the first or 8 meV in the second, and that gain is counted. One that runs out of steps may have up to 50 meV left. The size correction (after Kumagai and Oba) uses a static permittivity taken as 38 to over 200 by axis. In our DFT code's perturbation theory with r²SCAN a polar vibration is imaginary, at 27i cm⁻¹, so the crystal has no static permittivity of its own, and that vibration is taken as real and very soft.", "Each charge's spin was chosen at a k-point that splits degenerate levels, and in PBEsol unless another came close there, so a higher one may be the true one. Only the nearest neighbours are listed, so longer bonds may be left out.", "The remaining notes are on the crystal's structure and ground state.", "In our tests on thirteen oxides of pentavalent V, the gap in r²SCAN was from 13% narrower than the measured one to 30% wider, and more often wider."], "caution": "Some of these results are doubtful; see the notes after them.", "structure": {"cell": {"a": 11.901, "b": 5.557, "c": 6.983}, "sites": [["Nb", "4c", 0.0588, 0.25, 0.1564], ["V", "4c", 0.346, 0.25, 0.9704], ["O", "4a", 0, 0, 0], ["O", "4c", 0.2045, 0.25, 0.0285], ["O", "4c", 0.4235, 0.25, 0.1773], ["O", "8d", 0.1237, 0.5012, 0.3425]], "relaxed_in": "r²SCAN", "starting_structure": "a calculated one from the Materials Cloud three-dimensional crystals database, as copied in the data set Massive Atomic Diversity"}, "values": {"stable_charges": null, "transition_levels": null}, "ground_state": {"method": "r²SCAN", "program": "our DFT code", "energy_above_hull_meV_per_atom": 0, "magnetic_order": "none"}, "notes_on_the_results": {"notes": ["By its imaginary polar vibration the perfect crystal would distort at 0 K, and these numbers are for the undistorted form.", "The band edges are HSE06's, by our DFT code, 3.3 eV apart. Aligned by the mean electrostatic potential, HSE06's valence-band top lies 0.66 eV below r²SCAN's, and its conduction-band bottom 0.31 eV above r²SCAN's, whose gap is 2.30 eV with the supercell's settings. Unless it is said below, a deep level stays put while those edges move, so its depth changes by that edge's shift.", "The defect's levels aren't settled, since at a charge of +3 a run didn't finish or didn't settle.", "The study goes on without counting those runs of the defect, so none of the numbers below is settled. Started from the distortion around one of the defect's states, the perfect supercell falls by 0.16 eV in PBEsol, and each state's energy may hold a gain of that kind. As the Fermi level rises through the gap, the defect's charge goes from +3 to +2, then −1, then −5. (+3/+2) lies 1.03 eV above the valence-band top and 2.24 eV below the conduction-band bottom. (+2/−1) lies 1.57 eV above the valence-band top and 1.70 eV below the conduction-band bottom. It takes more than one electron at once (negative U), and there the charge +1 lies 0.18 eV higher and 0 lies 0.21 eV higher. (−1/−5) lies 2.01 eV above the valence-band top and 1.26 eV below the conduction-band bottom. It takes more than one electron at once (negative U), and there the charge −2 lies 0.70 eV higher, −3 lies 0.72 eV higher and −4 lies 0.93 eV higher.", "At a charge of −5, its 6 nearest O (at first 1.90 to 2.06 Å away) move by 0.1 to 0.3 Å outwards. At a charge of −1, with two unpaired electrons and 96% of the atoms' spin on two O, one O atom nearby moves 1.4 Å, and then has 1 O at 1.22 Å. At a charge of +2, with one unpaired electron and 85% of the atoms' spin on two O, one O atom nearby moves 2.4 Å, into the empty site, and then has 1 O at 1.31 Å, while one other O atom moves 1.6 Å, and 5 atoms have between them formed 3 O–O bonds of 1.31 to 1.42 Å. At a charge of +3, with two unpaired electrons and 86% of the atoms' spin on four O, one O atom nearby moves 1.6 Å, and then has 2 O at 1.26 to 1.51 Å, while 3 other O atoms move 0.9 to 1.5 Å, and 5 atoms have between them formed 3 O–O bonds of 1.26 to 1.51 Å.", "Formation energy, not settled: 5.93 eV with the Fermi level in mid-gap (1.83 eV at the valence-band top and −0.74 eV at the conduction-band bottom), under the conditions of growth that favour the defect most, with a chemical potential, counted from the element at 0 K, of −7.60 eV for Nb, in equilibrium with O₂ gas at 1000 K and 1 bar and solid V₂O₅ from our own calculations. Under the conditions that favour it least, it costs 2.61 eV more. Where the energy is below zero, the defect would form until it had moved the Fermi level.", "At a charge of +1 the defect can capture a hole from the valence-band top, which frees 1.75 eV. Its luminescence isn't settled, since its levels aren't, so these numbers are only for information. The atoms then rearrange, by 26.3 amu^½ Å in mass-weighted distance, and give 1.26 eV to phonons, so the emission peaks at 0.49 eV. Of that relaxation, 0.33 eV is the correction for the cell's size, mostly for the ions' polarisation beyond it. The motion and its forces are only those within the cell. An atom moves by 1.5 Å or more, so that distance is too long if a like site lies nearer. By the forces that set off that motion, the phonons' mean energy is 49 meV, and so the Huang–Rhys factor is 26. That makes the band 0.58 eV wide at half its height in the cold, and 0.68 eV at 300 K. The two states' parabolas cross 0.05 eV up, which is the classical barrier to capture without light. Any error in HSE06's gap passes into these energies. This capture is at the level (+2/+1), 1.75 eV above the valence-band top and 1.52 eV below the conduction-band bottom. That isn't among the levels above, since the state at a charge of +1 misses being stable by 0.18 eV where it comes nearest. In that state, with two unpaired electrons and 97% of the atoms' spin on two O, one O atom nearby moves 1.9 Å, and then has 1 O at 1.41 Å, while 2 other O atoms move 1.5 to 1.7 Å, and 4 atoms have between them formed 2 O–O bonds of 1.22 to 1.41 Å.", "At a charge of +3 and +2 at least one starting structure didn't settle, or rearranged the whole cell, and is left out. At a charge of −3 or above, the vacancy's holes can bond the anions around it in many ways. So further starting structures brought those anions together, or moved one towards the empty site. The most promising new structures, if any, were also relaxed in r²SCAN, and count where it finds them clearly lower. A still lower one isn't ruled out. At a charge of −5 the correction for the cell's size is 0.6 eV. It takes the charge as a point, and hasn't been tested here at so high a charge, so what rests on that state is less sure than usual."]}, "run_times": {"this_property": ["Our DFT code, r²SCAN single point (28 atoms, 24 k-points): 15 s on 4 vCPUs (AMD EPYC).", "Our DFT code, HSE06 single point with band energies (28 atoms, 24 k-points, bands at 1 k-point): 2.9 min on 16 vCPUs (AMD EPYC).", "Our DFT code, r²SCAN single point with band energies (28 atoms, 64 k-points, bands at 4 k-points): 10 s on 16 vCPUs (AMD EPYC).", "Our DFT code, r²SCAN DFPT Γ-point phonons, permittivity and Born charges with their ground state (28 atoms, 36 k-points, further k-points of its own for the field's response): 2.6 min on 16 vCPUs (AMD EPYC).", "Our DFT code, r²SCAN DFPT Γ-point phonons with their ground state (28 atoms, 120 k-points): 3.3 min on 16 vCPUs (AMD EPYC).", "pydefect, finite-size charge corrections, 91 runs: 2 to 5 s each on 4 vCPUs, summing to 4.0 min.", "Its runs, timed or not, include those on the perfect crystal, and any on an element, but not those behind its hull of competing phases."]}}